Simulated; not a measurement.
{"material": "amorphous Sb₂₁Te₇₉", "family": "chalcogenide glasses", "design": {"Ge": 0, "As": 0, "Sb": 21, "Si": 0, "Ga": 0, "chalcogens": {"Te": 100}}, "nominal_atomic_percent": {"Sb": 21, "Te": 79.0}, "method": "A learned potential (a NEP fitted to r²SCAN-D3) cooled 16 melts of about 400 atoms from 1400 K at 0.5 K/ps in LAMMPS. The melts were cooled under 0.1 GPa, which was then released. The densities and neighbours are the potential's, at 300 K, over the 13 that stayed amorphous. The mean coordination counts an atom's neighbours, which lie within 1.18 times the sum of the covalent radii. The neighbours are counted in the same way. The rest are means over small cells, which the potential quenched faster. r²SCAN-D3 in the DFT code relaxed the atoms without spin, in a cell whose volume the potential had set, and HSE06 was run on the result. A gap lies between a cell's highest filled and lowest empty levels at Γ. The gap without tail states leaves about four orbitals per hundred atoms out of each band. The formation energy is from the elements' crystals, with no correction. The quench is many orders of magnitude faster than any real melt's, and the glass has no hydrogen or pores, so a deposited film may be denser or lighter. This composition may crystallise or unmix when it is really melted. In tests r²SCAN-D3 lowered the potential's resting cells by 20 to 75 meV/atom, so the potential's structures are approximate. No glass with Sb and without Ge was compared with measurements. In such selenides this potential has given Sb four Se at 2.72 Å, where measured Ge–Ga–Sb–Se glasses have three at 2.58 Å, so this network may be its artefact.", "check_against_measurements": {"summary": "This method's density was compared with 44 bulk chalcogenide glasses. It was 5% low on average and 12% low at worst, and a change between any two was off by 4.4% (root mean square). Between like glasses of one series it did no better than keeping the volume of an atom constant. The error follows the composition, for a reason that is unchecked. Ge–As–Se glasses with at most 25% Ge and at least 60% Se were 6 to 10% too light and GeS₂ 12%, while selenides with 33 to 40% Ge were within 2%, glasses with Ga within about 3%, and tellurides 0 to 5% too light. The number density is the same quantity over the known mean mass, so it has the same errors. No deposited film was compared, and nor was any gap, formation energy or coordination number.", "properties": {"density": {"bar": "met", "least_change_taken_as_resolved": "13%"}, "number density": {"bar": "met", "least_change_taken_as_resolved": "13%"}}}, "density_g_per_cm3": {"mean": 6.067, "standard_error": 0.007}, "atoms_per_nm3": {"mean": 28.91, "standard_error": 0.034}, "mean_coordination": {"mean": 3.05, "standard_error": 0.021}, "formation_energy_ev_per_atom": {"mean": 0.043, "standard_error": 0.003}, "r2scan_gap_ev": {"mean": 0.326, "standard_error": 0.039}, "r2scan_gap_without_tail_states_ev": {"mean": 0.813, "standard_error": 0.021}, "hse06_gap_ev": {"mean": 0.455, "standard_error": 0.049}, "hse06_gap_without_tail_states_ev": {"mean": 1.058, "standard_error": 0.024}, "each_glass_density_g_per_cm3": [6.028, 6.035, 6.079, 6.056, 6.068, 6.059, 6.118, 6.049, 6.078, 6.065, 6.091, 6.046, 6.097], "neighbours": {"Sb": {"Sb": {"number": 0.013, "distance_angstrom": 3.01}, "Te": {"number": 4.151, "distance_angstrom": 3.006}}, "Te": {"Sb": {"number": 1.103, "distance_angstrom": 3.006}, "Te": {"number": 1.65, "distance_angstrom": 2.977}}}, "small_cells": {"asked": 6, "relaxed": 6, "with_hse06": 6, "whose_relaxation_ended_early": 0, "with_crystalline_order": 0}, "run_times": ["a learned potential's quench at 0.5 K/ps in LAMMPS, 4 melts to a run, 4 runs (400 atoms): 5,359 to 6,259 s each on 4 vCPUs (AMD EPYC).", "a learned potential's quench of 6 small cells in LAMMPS (78 atoms): 231 s on 4 vCPUs (AMD EPYC).", "r²SCAN-D3 relaxation, 6 runs (77 to 83 atoms): 298 to 562 s each on 16 vCPUs (AMD EPYC, Intel Xeon).", "r²SCAN-D3 single point, 6 runs (77 to 83 atoms): 10 to 43 s each on 16 vCPUs (AMD EPYC, Intel Xeon).", "HSE06 single point, 6 runs (77 to 83 atoms): 60 to 78 s each on 16 vCPUs (Intel Xeon)."]}